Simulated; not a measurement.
{"series": "The asymmetric 33.3° tilt boundary about [111], (-1 7 -6)/(-2 3 -1) in cubic conductors", "what_changes": "the conductor", "about": "These values are gathered from the members' own records, and the series may have further members that aren't given here. A pair of members is compared in the methods that have both. The methods disagree on it if two put it in opposite orders, each by more than any stated margin, and it's otherwise too close to tell if one is within that margin. Signs are counted likewise. A percentage is null where the mean size is within the margin. Agreement between methods doesn't show that they're right.", "quantities": [{"quantity": "the specific resistance at 300 K, in fΩ m²", "methods_and_checks": ["Plane-wave DFT, of one flat boundary in a small repeat, which r²SCAN relaxed from learned potentials' proposals. A resistance is from the Landauer transmission, and leaves out the perfect crystals' ballistic one. This method missed its lab check. As a share of what measured polycrystals show for each boundary crossed, which is itself uncertain by up to twofold, the median resistance of three to five clean general boundaries was about 110% in Al, 30% in Cu and 30% in Ni. Against less certain measurements it was about 110% in Ag, 50% in Au and 90% in Mo. In Zn the search gave too few boundaries to compare. Earlier studies by this method missed too, as real boundaries in bulk metals resisted more than the calculated ones. These energies haven't been compared with measurements."], "members": [{"member": "Cu (fcc)", "r²SCAN": 0.257, "PBEsol": 0.256, "LAK": 0.267}, {"member": "Ir (fcc)", "note": "In r²SCAN, PBEsol, LAK and PBEsol+SOC: a crystal's potential in the slab strays from its bulk's by over 0.15 eV somewhere, so the slab may be too short.", "r²SCAN": 0.721, "PBEsol": 0.7, "LAK": 0.764, "PBEsol+SOC": 0.731}, {"member": "Rh (fcc)", "r²SCAN": 0.484, "PBEsol": 0.491, "LAK": 0.474}], "agreement": {"margin": 0.02, "all methods": {"on_each_member's_sign": {"agree": 3, "disagree": 0}, "on_each_pair's_order": {"agree": 3, "disagree": 0}}, "PBEsol against r²SCAN": {"on_each_member's_sign": {"agree": 3, "disagree": 0}, "on_each_pair's_order": {"agree": 3, "disagree": 0}, "mean_difference": -0.005, "mean_absolute_difference_as_percent_of_the_mean_size": 2.0, "mean_absolute_difference_in_changes_between_members_as_percent_of_their_mean_size": 6.0}, "LAK against r²SCAN": {"on_each_member's_sign": {"agree": 3, "disagree": 0}, "on_each_pair's_order": {"agree": 3, "disagree": 0}, "mean_difference": 0.0143, "mean_absolute_difference_as_percent_of_the_mean_size": 4.3, "mean_absolute_difference_in_changes_between_members_as_percent_of_their_mean_size": 11.4}}}, {"quantity": "the energy, in J/m²", "methods_and_checks": ["Plane-wave DFT, of one flat boundary in a small repeat, which r²SCAN relaxed from learned potentials' proposals. A resistance is from the Landauer transmission, and leaves out the perfect crystals' ballistic one. This method missed its lab check. As a share of what measured polycrystals show for each boundary crossed, which is itself uncertain by up to twofold, the median resistance of three to five clean general boundaries was about 110% in Al, 30% in Cu and 30% in Ni. Against less certain measurements it was about 110% in Ag, 50% in Au and 90% in Mo. In Zn the search gave too few boundaries to compare. Earlier studies by this method missed too, as real boundaries in bulk metals resisted more than the calculated ones. These energies haven't been compared with measurements."], "members": [{"member": "Cu (fcc)", "r²SCAN": 1.01, "PBEsol": 1.05, "RPBE": 0.82}, {"member": "Ir (fcc)", "note": "In r²SCAN, PBEsol, LAK and PBEsol+SOC: a crystal's potential in the slab strays from its bulk's by over 0.15 eV somewhere, so the slab may be too short.", "r²SCAN": 1.92, "PBEsol": 2.1, "RPBE": 1.76}, {"member": "Rh (fcc)", "r²SCAN": 1.63, "PBEsol": 1.81, "RPBE": 1.47}], "agreement": {"margin": 0.03, "all methods": {"on_each_member's_sign": {"agree": 3, "disagree": 0}, "on_each_pair's_order": {"agree": 3, "disagree": 0}}, "PBEsol against r²SCAN": {"on_each_member's_sign": {"agree": 3, "disagree": 0}, "on_each_pair's_order": {"agree": 3, "disagree": 0}, "mean_difference": 0.133, "mean_absolute_difference_as_percent_of_the_mean_size": 8.8, "mean_absolute_difference_in_changes_between_members_as_percent_of_their_mean_size": 15.4}, "RPBE against r²SCAN": {"on_each_member's_sign": {"agree": 3, "disagree": 0}, "on_each_pair's_order": {"agree": 3, "disagree": 0}, "mean_difference": -0.17, "mean_absolute_difference_as_percent_of_the_mean_size": 11.2, "mean_absolute_difference_in_changes_between_members_as_percent_of_their_mean_size": 3.3}}}]}